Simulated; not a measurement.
{"step": "Ir(C2H4)2(acac)* → Ir(C2H4)2* + acac*", "covered_by": "Si*, 4 in the cell, or 2.2 a nm²", "abbreviations": {"acac": "acetylacetonate, C5H7O2"}, "face": "Ir(211)", "about": "Part of a network of reactions for the thermal atomic layer deposition of Ir on itself. The slab was cut from the crystal at rev-vdW-DF2's lattice (a = 3.859 Å), and is 8.5 Å thick, with its lowest 50% of atoms held. It has (111) terraces three atoms wide, between (100) steps. In rev-vdW-DF2's tests of this slab with Cl, CO and an adatom, a finer k-mesh than the energies' moved an energy of adsorption by up to 0.008 eV (0.4%), a wider cell (where the site was the same) by 0.009 eV (0.5%), and more held layers by 0.02 eV (1.2%), where the percentages are of those energies' mean size.", "method": "Plane-wave PAW DFT in our DFT code. rev-vdW-DF2 made the structures and vibrations, from starts that learned potentials proposed, and r²SCAN+rVV10, optB88-vdW and RPBE are single points on those structures. optB88-vdW is close kin to rev-vdW-DF2, so their agreement shows little. RPBE has no dispersion, so it binds large fragments too weakly, to the slab and to each other. A star marks what is adsorbed. Energies are electronic, with no zero-point energy unless they say so. PET-MAD ran with D3 dispersion. The slab is Ir120, with its lowest 60 atoms held, in a cell of 1.82 nm² by 27.5 Å, with a dipole correction. Its k-mesh is 2×2 shifted for structures and 2×2 shifted for energies, which are extrapolated from a Gaussian smearing of 0.2 eV. Each energy had a search for lower electronic states. rev-vdW-DF2's also tested for a magnet, and the other methods have spin only where it found one. In a bond or a structure the slab's atoms are marked (s) and the layer's (l), and z is from the slab's highest atom under the layer alone. Atoms count as bonded within 1.22 times the sum of their covalent radii plus 0.1 Å, and hollows of different stacking aren't told apart. Wavenumbers are with the slab held still, so by the reduced mass the stretch of a bond to one of its atoms is too low, by up to about half where that atom is much the lighter. The layer is held still too, so the stretch of a heavy atom's bond to one of its light atoms can be several times too low. The layer serves as the surface. Its atoms stay near their places in the lowest arrangement found in which all touch the slab, and none of the slab's moves by over about 1.8 Å. Each energy is taken against that layer alone. Whatever the equation names is added to the whole layer. Whether such a layer would form, or last at a process's temperature, isn't tested here. Each reactant and product is at its lowest found, in a cell of its own with the whole layer.", "the_layer_alone_in_rev-vdW-DF2": {"copies_by_their_bonds": {"Si to 5 Ir": 4}}, "search": "The learned potential PET-MAD began 32 scans, and refined the lowest. DFT tried 3 of its lowest paths, and a lower one may exist. Moves between sites are taken to be faster than the step.", "known_errors": ["Against 15 barriers of small molecules on Ru, Rh, Ir and NiAl, derived from measurements (three are those of functionals that match molecular beams, one of them RPBE), the mean absolute error was 0.41 eV (46% of the mean size) in rev-vdW-DF2, 0.50 (55%) in r²SCAN+rVV10, 0.35 (39%) in optB88-vdW and 0.16 (18%) in RPBE. On average rev-vdW-DF2 put the 7 from the gas 0.56 eV (77%) too low, the 5 splittings on the surface 0.29 eV (31%) too low and the 3 recombinations 0.28 eV (22%) too high. In rev-vdW-DF2, 29 differences between them of over 0.2 eV (0.87 on average) were 58% off, and 86% had the right sign. So rev-vdW-DF2 missed our pass mark (0.2 eV and 25%, with differences under 50% off and 85% right in sign). RPBE met it. Trends between faces are barely tested. No measured case had a halogen, a precursor or a large ligand, or was on Mo or a silicide.", "In all 26 whole reactions that were checked against tabulated enthalpies (of metal halides, carbonyls and RuO₄), all four methods put the way from the gaseous precursor to the film too far uphill, by a mean 1.6 to 1.9 eV a molecule (47% to 57% of the mean size). Their spread doesn't show this error, and how it's shared among the steps is unknown.", "That check is of clean faces. Among spectators only two values were checked, water's binding among O on Ru and CO's barrier to burning among O on Rh (with 0.44 of a layer, against the measured 0.5), and the mean absolute error was 0.18 eV (20% of the mean size) in rev-vdW-DF2, 0.33 (37%) in r²SCAN+rVV10, 0.18 (21%) in optB88-vdW and 0.27 (30%) in RPBE. These are too few for a pass.", "A lower arrangement may exist. A fragment that is no step's reactant has seldom had such a start.", "Of 161 random states and tops on covered faces, a search twice as long from another seed found one lower by over 0.1 eV for 29 (18%), by 1.12 eV at most, and only a higher one for 25. It found one for 1 of the 2 that had none.", "In 14 random cases with no spin in the narrower cells, VASP's r²SCAN+rVV10 gave the saddles' heights over their two ends within 0.008 eV of this program's on average (1.0% of their mean size), and 0.04 eV at worst."], "outcome": "The top is a saddle that was converged on DFT's forces, with a negative curvature along its mode. DFT relaxations from its two sides gave the structures before and after it. Those could stop at 0.05 eV/Å, so either may be a shelf and no true minimum.", "top_above_the_reactants_eV": {"covered": {"rev-vdW-DF2": 0.55, "r²SCAN+rVV10": 0.62, "optB88-vdW": 0.58, "RPBE": 0.29, "range": "0.33 eV, 65% of their mean size (0.07 eV without RPBE)"}}, "top_above_the_free_molecule_eV": {"covered": {"rev-vdW-DF2": -3.07, "r²SCAN+rVV10": -3.71, "optB88-vdW": -3.04, "RPBE": -0.56, "range": "3.15 eV, 121% of their mean size (0.67 eV without RPBE)", "signs": "agree"}, "clean": {"rev-vdW-DF2": -3.16, "r²SCAN+rVV10": -3.75, "optB88-vdW": -3.17, "RPBE": -0.71}}, "rise_of_the_top_from_the_clean_face_eV": {"rev-vdW-DF2": 0.08, "r²SCAN+rVV10": 0.03, "optB88-vdW": 0.14, "RPBE": 0.16, "range": "0.13 eV, 127% of their mean size (0.11 eV without RPBE)", "signs": "too near zero to tell"}, "rates": {"about": "By transition-state theory, at kT/h over the highest in free energy of the top and the two sides, with no tunnelling, diffusion or count of equivalent paths. Where two fragments meet, a constant is per site, and is to be multiplied by both coverages. The adsorbate's atoms vibrate harmonically on a rigid slab, with imaginary modes and those under 50 cm⁻¹ raised to that, which understates the entropy of what is loosely bound. They leave out the layer's own vibrations and the entropy of its arrangements. The products apart have no energy here, so no rise to them is counted.", "°C": [200, 300, 400], "forward": {"rev-vdW-DF2_zero_point_change_to_the_top_eV": -0.08, "rev-vdW-DF2_prefactor_over_the_top_at_300_°C_per_s": "9.1e+12", "log10_rate_constant_per_s": {"rev-vdW-DF2": [7.9, 8.9, 9.5], "r²SCAN+rVV10": [7.2, 8.3, 9.0], "optB88-vdW": [7.6, 8.6, 9.3], "RPBE": [10.7, 11.1, 11.4], "range": [3.5, 2.8, 2.4], "range_without_RPBE": [0.7, 0.6, 0.5]}}, "from_the_gas": {"about": "Of an ideal gas that is trapped at every collision, and then either leaves or takes this step, on 15 sites a nm².", "collisions_per_site_and_s_at_10_Pa": [4300.0, 3900.0, 3600.0], "log10_chance_per_collision": {"rev-vdW-DF2": [0.0, 0.0, 0.0], "r²SCAN+rVV10": [0.0, 0.0, 0.0], "optB88-vdW": [0.0, 0.0, 0.0], "RPBE": [-0.5, -1.5, -2.2], "range": [0.5, 1.5, 2.2], "range_without_RPBE": [0.0, 0.0, 0.0]}}}, "in_rev-vdW-DF2": {"apart": {"Ir(C2H4)2(acac)*": "Ir to 1 Ir and 1 Si; C to 1 Ir (×3); O to 1 Ir"}, "along_the_path": {"before": {"eV_against_the_top_on_the_structures_mesh": -0.55, "parting_Ir1–O19_Å": 2.26, "bonded": "Ir to 1 Ir and 1 Si; C to 1 Ir (×3); O to 1 Ir"}, "top": {"eV_against_the_top_on_the_structures_mesh": 0.0, "parting_Ir1–O19_Å": 3.11, "bonded": "Ir to 1 Ir and 1 Si; C to 1 Ir (×3); O to 1 Ir (×2)"}, "after": {"eV_against_the_top_on_the_structures_mesh": -0.24, "parting_Ir1–O19_Å": 3.87, "bonded": "Ir to 3 Ir and 1 Si; C to 2 Ir; H to 1 Ir; O to 1 Ir (×2); C to 1 Ir (×2)"}}, "at_the_top": {"bonds_to_the_slab_Å": {"Ir1–Si(l)": [2.37], "Ir1–Ir(s)": [2.54], "C11–Ir(s)": [2.16], "O19–Ir(s)": [2.17], "C20–Ir(s)": [2.15], "C22–Ir(s)": [2.25], "O27–Ir(s)": [2.01]}, "own_bonds_Å": {"Ir1–C2": 2.12, "Ir1–C5": 2.17, "C2–C5": 1.42, "Ir1–C8": 2.06, "C8–C11": 1.51, "C11–H13": 1.16, "C14–C18": 1.5, "C18–O19": 1.26, "C18–C20": 1.46, "C20–C22": 1.48, "C22–C23": 1.51, "C22–O27": 1.34}, "bader_charge_e": -0.78, "bader_charges_e": {"Ir1": 0.02, "C2": -0.1, "C5": -0.1, "C8": -0.07, "C11": -0.16, "C14": 0.0, "C18": 0.83, "O19": -1.07, "C20": -0.12, "C22": 0.56, "C23": 0.03, "O27": -1.0}, "work_function_eV": {"the_layer_alone": 5.41, "with_it": 4.43}, "wavenumbers_cm-1": "45i 59 65 80 89 101 109 118 127 133 135 171 175 192 231 232 267 270 283 322 371 400 421 438 496 504 547 575 589 601 634 706 770 786 796 874 892 908 930 936 962 967 977 980 992 1006 1030 1130 1133 1155 1172 1183 1185 1199 1319 1327 1346 1350 1389 1397 1409 1412 1419 1429 1473 1497 2321 2871 2919 2920 2922 2962 2993 2996 3004 3013 3024 3032 3056 3073 3095", "structure_Å": "Ir1 0.00 0.00 1.70; C2 0.43 -0.53 3.71; H3 1.05 -1.43 3.73; H4 0.85 0.32 4.25; C5 -0.98 -0.63 3.52; H6 -1.64 0.15 3.91; H7 -1.45 -1.61 3.43; C8 -0.02 1.97 2.28; H9 -0.26 2.04 3.36; H10 -0.79 2.53 1.72; C11 1.38 2.44 1.97; H12 2.11 2.21 2.76; H13 1.37 3.59 1.93; C14 0.48 -4.38 3.31; H15 1.00 -4.27 4.27; H16 -0.56 -4.04 3.39; H17 0.46 -5.46 3.07; C18 1.19 -3.69 2.20; O19 0.48 -3.05 1.37; C20 2.64 -3.82 2.12; H21 3.03 -4.64 2.72; C22 3.55 -2.64 2.10; C23 4.83 -2.68 2.89; H24 5.61 -2.11 2.37; H25 5.19 -3.71 3.05; H26 4.65 -2.20 3.86; O27 3.06 -1.39 1.99; Ir(s) 0.49 -0.17 -0.79; Si(l) -2.02 -0.63 0.62; Ir(s) 2.26 1.62 0.18; Ir(s) 1.03 -2.87 -0.72; Ir(s) 3.48 -3.75 0.14; Ir(s) 2.93 -1.04 0.02"}}, "notes": ["The two faces' tops are bound in unlike ways, so their difference includes a change of path."], "doubts": ["Some of these results are doubtful; see the notes after them."], "notes_on_the_results": {"doubts": ["In rev-vdW-DF2 1 of 4 starts of Ir(C2H4)2(acac)* didn't stay as they were. The lowest of those became Ir(CH2CH)(C2H4)(acac)* + H*, 0.81 eV below the given state, which may be short-lived."]}, "run_times": ["a search for a fragment's layers with the learned potential PET-MAD (163 atoms): 6,478 s on 16 vCPUs (Intel Xeon).", "anneals by molecular dynamics, and relaxations with a learned potential, and not DFT (124 atoms): 104 s on one shared H100.", "relaxations with a learned potential, and not DFT (124 atoms): 1 s on one shared H100.", "rev-vdW-DF2 relaxation of a slab in our DFT code, 4 runs (124 atoms): 180 to 210 s each on 16 vCPUs (AMD EPYC, Intel Xeon).", "rev-vdW-DF2 single point on a slab in our DFT code, with a search for lower electronic states, 4 runs (124 to 151 atoms): 116 to 1,329 s each on 16 vCPUs (AMD EPYC, Intel Xeon).", "a search for a fragment's poses with the learned potential PET-MAD (151 atoms): 2,718 s on 16 vCPUs (Intel Xeon).", "a search for a step's saddles with the learned potential PET-MAD (151 atoms): 2,326 s on 16 vCPUs (Intel Xeon).", "rev-vdW-DF2 search for a saddle and its ends in our DFT code, with the learned potential PET-MAD choosing the steps (151 atoms): 6,052 s on 16 vCPUs (Intel Xeon).", "r²SCAN+rVV10 single point on a slab in our DFT code, with a search for lower electronic states, 2 runs (124 to 151 atoms): 532 to 534 s each on 16 vCPUs (Intel Xeon).", "optB88-vdW single point on a slab in our DFT code, with a search for lower electronic states, 2 runs (124 to 151 atoms): 128 to 156 s each on 16 vCPUs (AMD EPYC, Intel Xeon).", "RPBE single point on a slab in our DFT code, with a search for lower electronic states, 2 runs (124 to 151 atoms): 52 to 83 s each on 16 vCPUs (AMD EPYC).", "rev-vdW-DF2 force constants of an adsorbate by finite differences in our DFT code, 5 runs (151 atoms): 1,262 to 5,072 s each on 16 vCPUs (AMD EPYC, Intel Xeon)."]}